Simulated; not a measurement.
{"step": "SiCl3F* → SiCl3* + F*", "face": "NiSi(111)", "about": "Part of a network of reactions for the thermal atomic layer deposition of NiSi on itself. The slab was cut from the crystal at rev-vdW-DF2's lattice (a = 5.156, b = 3.364, c = 5.600 Å), and is 8.2 Å thick, with its lowest 57% of atoms held and Ni and Si outermost. In rev-vdW-DF2 it had the lowest surface energy, by only 1 to 3%, of 39 endings of 9 low-index faces that aren't polar, each in its smallest cell, at chemical potentials midway between those of the film's equilibria with its two neighbouring solids. In rev-vdW-DF2's tests of this slab with Cl, CO and an adatom, a finer k-mesh than the energies' moved an energy of adsorption by up to 0.01 eV (0.8%), a wider cell (where the site was the same) by 0.009 eV (0.7%), and more held layers by 0.03 eV (2.3%), where the percentages are of those energies' mean size.", "method": "Plane-wave PAW DFT in our DFT code. rev-vdW-DF2 made the structures and vibrations, from starts that learned potentials proposed, and r²SCAN+rVV10, optB88-vdW and RPBE are single points on those structures. optB88-vdW is close kin to rev-vdW-DF2, so their agreement shows little, and RPBE has no dispersion, so it binds large fragments too weakly. A star marks what is adsorbed. Each fragment is alone in its cell on a clean face, where a film that grows is crowded and rough. Energies are electronic, with no zero-point energy unless they say so. The slab is Ni42Si48, with its lowest 51 atoms held, in a cell of 1.16 nm² by 27.5 Å, with a dipole correction. Its k-mesh is 2×2 shifted for structures and 3×3 shifted for energies, which are extrapolated from a Gaussian smearing of 0.2 eV. Each energy had a search for lower electronic states. rev-vdW-DF2's also tested for a magnet, and the other methods have spin only where it found one. Wavenumbers are with the slab held still, so by the reduced mass the stretch of a bond to one of its atoms is too low, by up to about half where that atom is much the lighter. Reactants and products are each at their lowest found, and apart, from runs that aren't among those timed here. For a metal complex that any cycle doses, a whole silane, H2, O2, O3 and N2O, that is only among the forms in which it lands from the gas. Free molecules and solids were relaxed in rev-vdW-DF2 too, in cells and meshes of their own, and each method has one cutoff for them and the slab. Atoms count as bonded within 1.22 times the sum of their covalent radii plus 0.1 Å, and hollows of different stacking aren't told apart.", "search": "The learned potential PET-MAD began 18 scans and 40 guesses with the bonds half made, and refined the lowest, which it also tried at 24 other places. Another learned potential climbed from 32 copies of the lowest tops. DFT tried 1 of the lowest paths, and a lower one may exist. Moves between sites and conformers are taken to be faster than the step. One calculator jumped between all these structures, which is the likely cause of any warning on its trajectory's energy.", "known_errors": ["Against 15 barriers of small molecules on Ru, Rh, Ir and NiAl, derived from measurements (three are those of functionals that match molecular beams, one of them RPBE), the mean absolute error was 0.41 eV (46% of the mean size) in rev-vdW-DF2, 0.50 (55%) in r²SCAN+rVV10, 0.35 (39%) in optB88-vdW and 0.16 (18%) in RPBE. On average rev-vdW-DF2 put the 7 from the gas 0.56 eV (77%) too low, the 5 splittings on the surface 0.29 eV (31%) too low and the 3 recombinations 0.28 eV (22%) too high. In rev-vdW-DF2, 29 differences between them of over 0.2 eV (0.87 on average) were 58% off, and 86% had the right sign. So rev-vdW-DF2 missed our pass mark (0.2 eV and 25%, with differences under 50% off and 85% right in sign). RPBE met it. Trends between faces are barely tested. No measured case had a halogen, a precursor or a large ligand, or was on Mo or a silicide.", "A random 162 steps were searched again on PET-MAD alone, about three times as hard and from another seed. In rev-vdW-DF2 its top was over 0.1 eV lower (about 14% of a typical barrier) in 24, and that much higher in 11. Only 10 of the lower ones were converged saddles that lead to the products, and those were at most 0.5 eV lower.", "As a test of the program alone, VASP made r²SCAN+rVV10 single points on the same structures for 1099 steps of smaller fragments without spin. Its barriers differed from our DFT code's by a mean 0.004 eV (0.6% of their mean size), and by at most 0.03."], "outcome": "On the lowest proposed path DFT couldn't converge this step's saddle, so the barrier is only an estimate, which may be too high or too low. The top is no stationary point: DFT relaxed it with its reacting coordinates held where PET-MAD's path was highest, and with springs on any other bond within the adsorbate that was about to part. ", "reaction_energy_eV": {"rev-vdW-DF2": -1.27, "r²SCAN+rVV10": -1.4, "optB88-vdW": -1.27, "RPBE": -1.09, "range": "0.31 eV, 25% of their mean size (0.13 eV without RPBE)", "signs": "agree"}, "in_rev-vdW-DF2": {"apart": {"SiCl3F*": "no bond to the slab", "SiCl3*": "Si to 1 Si", "F*": "F to 1 Si"}, "at_the_top": {"bonds_to_the_slab_Å": {"Si2–Si(s)": [2.7], "Cl5–Ni(s)": [2.4]}, "own_bonds_Å": {"F1–Si2": 1.62, "Si2–Cl3": 2.1, "Si2–Cl4": 2.1, "Si2–Cl5": 2.22}, "bader_charge_e": -0.38, "bader_charges_e": {"F1": -0.87, "Si2": 2.56, "Cl3": -0.71, "Cl4": -0.71, "Cl5": -0.64}, "work_function_eV": {"clean": 4.92, "with_it": 5.55}, "d_band_centre_of_the_bonded_atoms_when_clean_eV": -2.02, "largest_move_of_a_slab_atom_Å": 0.19, "wavenumbers_cm-1": "69i 21 28 51 65 80 142 165 203 233 247 328 449 474 768"}}, "notes": ["SiCl3F* is taken as it lands from the gas, with no full bond from its Si to the slab. A form with one may be much lower, and may be the one in which it lands on another face.", "In RPBE the reactant lies above the free molecule at this structure, so that method's rates here mean little."], "run_times": ["a search for a fragment's poses with the learned potential PET-MAD (95 atoms): 765 s on 16 vCPUs (AMD EPYC).", "a search for a step's saddles with the learned potential PET-MAD (95 atoms): 2,396 s on 16 vCPUs (AMD EPYC).", "rev-vdW-DF2 search for a saddle and its ends in our DFT code, with the learned potential PET-MAD choosing the steps (95 atoms): 8,157 s on 16 vCPUs (AMD EPYC).", "rev-vdW-DF2 relaxation of a slab in our DFT code (90 atoms): 40 s on 16 vCPUs (AMD EPYC).", "rev-vdW-DF2 single point on a slab in our DFT code, with a search for lower electronic states, 3 runs (90 to 95 atoms): 25 to 306 s each on 16 vCPUs (AMD EPYC).", "r²SCAN+rVV10 single point on a slab in our DFT code, with a search for lower electronic states, 2 runs (90 to 95 atoms): 143 to 171 s each on 16 vCPUs (AMD EPYC).", "optB88-vdW single point on a slab in our DFT code, with a search for lower electronic states, 2 runs (90 to 95 atoms): 38 to 62 s each on 16 vCPUs (AMD EPYC).", "RPBE single point on a slab in our DFT code, with a search for lower electronic states, 2 runs (90 to 95 atoms): 40 to 44 s each on 16 vCPUs (AMD EPYC).", "searches for saddles and their ends with a learned potential, and not DFT (95 atoms): 30 s on one shared H100.", "rev-vdW-DF2 force constants of an adsorbate by finite differences in our DFT code (95 atoms): 602 s on 16 vCPUs (AMD EPYC)."]}